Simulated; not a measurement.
{"formula": "RuSbO4", "space_group": "I4_1md", "property": "magnetic ordering temperature, exchange couplings and magnons", "method": {"name": "r²SCAN fit to collinear orders' energies, with a classical Monte Carlo", "program": "The DFT code and UppASD 6.0.2", "known_error": "On insulators in our tests, it came within a quarter of the measured ordering temperature for 8 of 17, and was mostly too high."}, "notes": ["The couplings are from the energies of collinear orders, with the relaxed crystal held. 13 runs were made, in cells of up to 24 atoms. The k-meshes have 75 to 125 points.", "The Curie–Weiss temperature is much rougher than an ordering temperature, and can have the wrong sign where couplings compete.", "A coupling's neighbours are the number of such pairs that an atom of its first site has, on average.", "With the same couplings, quantum spins S would have mean-field and Curie–Weiss temperatures (S + 1)/S times as large as these classical ones.", "The values leave out spin–orbit coupling.", "The remaining notes are on the crystal's structure and ground state.", "The magnetic orders were compared without spin–orbit coupling, which is strong on Ru, and can change which is lowest.", "r²SCAN can choose the wrong magnetic order, or give one to a crystal that really has none."], "caution": "Some of these results are doubtful; see the notes after them.", "values": {"neel_temperature_K": 20, "mean_field_temperature_K": 41, "curie_weiss_temperature_K": -58, "model_keeps_the_order": true, "magnon_bandwidth_meV": 23, "fastest_magnon_speed_km_per_s": 7.3, "mean_spins_with_what_they_induce_μB": {"Ru": 1.0}, "chief_couplings": [{"pair": "Ru–Ru", "distance_Å": 3.63, "neighbours": 4, "spins": "opposed", "J_meV": -3.19}, {"pair": "Ru–Ru", "distance_Å": 5.6, "neighbours": 8, "spins": "parallel", "J_meV": -0.08}, {"pair": "Ru–Ru", "distance_Å": 6.3, "neighbours": 2, "spins": "parallel", "J_meV": -0.35}, {"pair": "Ru–Ru", "distance_Å": 6.55, "neighbours": 2, "spins": "parallel", "J_meV": -0.38}]}, "structure": {"cell": {"a": 6.551, "c": 6.303}, "sites": [["Ru", "4a", 0, 0, 0], ["Sb", "4a", 0, 0, 0.4913], ["O", "8b", 0, 0.1923, 0.7377], ["O", "8b", 0, 0.1953, 0.248]], "relaxed_in": "r²SCAN", "starting_structure": "a calculated one from the Alexandria database"}, "ground_state": {"method": "r²SCAN", "program": "dft", "energy_above_hull_meV_per_atom": 0, "magnetic_order": "antiferromagnetic"}, "notes_on_the_results": {"notes": ["They are fitted to E = −Σ J e·e over pairs of unit vectors, so a positive J favours parallel spins. There are 6 couplings, out to 6.6 Å, which take in those of longer bonds. Of the couplings, 2 are too small to tell from none, and taken as none. The fit misses the energies by 0.21 meV per spin, where those energies span 13 meV per spin. So large a misfit could hide weak couplings that matter, so the results are rough.", "All of one atom's couplings add up to: Ru +10.6 meV. In such a sum each counts as positive where it favours this order. In the model, parallel spins lie 13 meV per spin above this order, with the structure held.", "Cooled in UppASD, the model ends in a spiral or canted state, 0.01 meV per spin below this order. That gain is only 0.1% of the cooled state's energy. In that state the Ru–Ru pairs at 3.63 Å that are opposed in this order have a mean cosine of −0.98, and the Ru–Ru pairs at 6.30 Å that are parallel in this order have a mean cosine of +0.67. That is so near to this order that it counts as the same.", "The magnons are from linear spin-wave theory without anisotropy. The long waves' speed in the slowest direction couldn't be settled.", "The remaining notes are on the crystal's structure and ground state.", "Without a U, the gap in r²SCAN of a compound with moments on an open d shell can be several times too narrow."]}, "run_times": {"this_property": ["r²SCAN single point, 2 runs (12 atoms, 5×5×5 k-mesh, spin-polarised): 14 to 20 s each on 4 vCPUs (AMD EPYC).", "r²SCAN single point, 11 runs (24 atoms, spin-polarised): from 13 s (75 k-points) to 25 s (96 k-points) on 16 vCPUs (AMD EPYC), summing to 3.5 min.", "UppASD, classical Heisenberg Monte Carlo temperature scan with the model's ground state and spin waves (2 spins and 16 couplings per cell, supercells of some thousands of spins): 45 s on 16 vCPUs (AMD EPYC).", "Together these used 71 vCPU-minutes."]}}